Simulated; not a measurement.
{"material": "amorphous SiO₂/largely crystalline HfO₂ with an oxide layer of 50% Po and 50% Ti", "family": "dipole layers between amorphous silica and largely crystalline hafnia", "design": {"dopant": "Po", "codopant": "Ti", "share": 50}, "added_cations_1e14_per_cm2": {"Po": 3.63, "Ti": 3.63}, "method": "Learned potentials made this structure. NEP89 quenched the two films, and PET-MAD relaxed them, and then, with every mass set to 25 u, melted the middle of the stack at 5000 K, held it at 3200 K for 4.5 ps, cooled it to 1400 K in 9 ps and then to 100 K, and relaxed it. r²SCAN at 500 eV (PAW, Γ point, dipole correction) then relaxed it for up to 12 steps, towards 0.12 eV/Å. Atoms tagged 0 stayed where the potentials put them, and those tagged 2 moved as one body. The undoped stacks' and crystalline oxides' values were calculated beforehand in the DFT code, with the same PAW files. A threshold shift is the vacuum step of a blank, which is the same stack with a layer of HfO₂, less this stack's.", "check_against_measurements": "This method missed its check: for six elements, differences between mean shifts were 0.32 V off, where 0.25 was allowed and predicting no change gives 0.44. That supports a large change's direction, and not its size. The other quantities are unchecked. No measured shift was compared for Po. Measured with Ti alone, in other stacks: about +0.25 V for 1 nm of its oxide (Maeng et al., Applied Physics Letters 96, 082905, 2010).", "limits": "There is no silicon channel, gate metal or fixed charge, and the layer was put at the interface by hand. The potentials have no explicit long-range electrostatics. PET-MAD's energies favour large dipoles more than r²SCAN's do, so it probably exaggerates differences between layers. The slab's free faces can set its gap. The melt's height is fixed by an assumed volume for each oxide, which the added thickness mostly repeats.", "note": "This is one small glass. Its step scatters from glass to glass by 0.6 to 1.2 V, depending on the layer, so only the mean of many is a prediction. A state's shares are as the DFT code divides it among the atoms, and another division would give other shares.", "zero_of_the_shifts": "The blank only adds HfO₂ to HfO₂, which should shift nothing, yet its vacuum step lies 0.26 ± 0.05 V from that of the stack with no layer, for an unknown cause. So the zero of these shifts is unsure by about that much, and those from the blank were mostly more negative than the measured ones.", "threshold_shift_of_all_cells_V": {"mean": -0.823, "standard_error": 0.069, "cells": 125, "mean_from_the_stack_with_no_layer": -0.55}, "r2SCAN": {"vacuum_step_hafnia_less_silica_eV": -0.727, "slab_gap_eV": 2.98, "highest_filled_state_shares": {"Si": 0.0, "O": 0.95, "Hf": 0.05, "Ti": 0.0, "Po": 0.0}, "lowest_empty_state_shares": {"Si": 0.01, "O": 0.39, "Hf": 0.01, "Ti": 0.22, "Po": 0.38}, "threshold_shift_V": -1.248, "largest_force_left_eV_per_angstrom": 0.388, "dopants": {"Po": {"effective_coordination_number": 3.61, "oxygen_bond_angstrom": 2.064, "share_of_its_oxygens_on_Si": 0.46, "share_of_its_oxygens_on_Hf": 0.08}, "Ti": {"effective_coordination_number": 4.25, "oxygen_bond_angstrom": 1.861, "share_of_its_oxygens_on_Si": 0.18, "share_of_its_oxygens_on_Hf": 0.65}}, "Si_O_Si_bridges": 43, "oxygens_on_one_Si": 10, "O_O_bonds": 0}, "structure_from_the_learned_potentials": {"cell_angstrom": [10.5, 10.5, 29.0], "elements": "Si Si O O O Si O Si Si O O Si O O Si O O O O O O Si O O Si Si Si Si O O O Si O O O O Si O Si O O O O O Si O O O Si O O Si O Si O O Si O O O Si O Si O O O O O Si O Si O O O O Hf O Hf O Hf O O Hf O Hf Hf O O Hf O O O Hf O Hf O Hf O O O Hf O Hf O Hf Hf O Hf O O O O O O O O O O O O Hf O O O O Hf Hf O O Hf O O O Hf Hf Hf O Hf O O Hf O O O O O O O O O O O Ti Po O O O Po Ti Ti O O O O Po O Po Ti", "tags": "011011000100011110110110101111011001110111111100100100111010000011000100212111112222122221121212211111221112212111212121221212121222212221112211111111111111111111111111", "positions_angstrom": [[5.265, 9.789, 6.079], [7.608, 5.73, 9.159], [10.465, 9.028, 11.789], [4.364, 3.748, 6.483], [8.682, 5.149, 10.294], [1.125, 6.104, 12.15], [2.082, 4.79, 7.134], [4.171, 7.804, 8.092], [0.012, 1.104, 6.806], [3.322, 9.512, 11.794], [4.382, 6.175, 7.811], [0.307, 8.926, 5.814], [2.952, 1.602, 7.288], [3.597, 9.275, 15.427], [9.073, 9.167, 10.977], [1.695, 3.54, 16.475], [6.999, 6.298, 12.821], [5.263, 8.869, 7.456], [2.452, 2.91, 14.098], [8.887, 0.25, 10.693], [6.665, 4.502, 8.604], [3.648, 8.024, 11.241], [1.805, 2.936, 9.016], [0.81, 10.486, 5.917], [8.721, 1.806, 11.05], [8.231, 9.89, 6.051], [1.56, 2.404, 15.354], [6.65, 7.334, 11.594], [3.575, 4.203, 12.244], [1.558, 0.809, 12.269], [0.596, 0.721, 8.304], [9.237, 1.493, 14.167], [10.191, 6.647, 12.588], [3.448, 6.298, 5.443], [4.139, 8.991, 5.153], [7.492, 2.285, 10.087], [2.903, 0.555, 11.412], [8.661, 1.977, 12.692], [2.056, 1.378, 8.622], [2.376, 7.102, 11.72], [9.316, 8.31, 9.622], [9.932, 2.818, 10.665], [6.7, 6.718, 10.084], [3.812, 2.224, 18.164], [10.116, 4.346, 10.18], [4.092, 1.588, 11.713], [1.498, 8.148, 5.023], [10.365, 4.466, 8.61], [2.942, 4.378, 13.717], [6.758, 9.815, 5.392], [2.825, 8.132, 7.234], [6.266, 3.163, 9.472], [8.307, 6.558, 7.903], [2.994, 7.885, 5.626], [3.886, 8.024, 9.651], [2.731, 0.534, 9.792], [4.701, 3.049, 12.059], [8.932, 0.849, 6.442], [7.694, 8.585, 11.648], [9.318, 9.075, 5.125], [3.603, 5.219, 6.704], [0.397, 2.699, 6.695], [4.455, 2.186, 7.09], [5.073, 0.924, 6.253], [5.495, 3.647, 10.788], [0.851, 5.019, 10.97], [5.297, 2.321, 8.489], [10.45, 8.149, 7.232], [1.056, 3.74, 7.804], [5.079, 7.643, 11.921], [9.045, 8.014, 8.062], [8.076, 9.159, 7.484], [2.069, 5.722, 23.917], [7.362, 2.342, 18.307], [9.064, 5.722, 23.914], [9.086, 8.725, 18.561], [7.416, 4.833, 18.358], [3.805, 6.049, 19.868], [9.027, 9.89, 20.316], [7.349, 0.889, 19.814], [9.057, 2.913, 23.973], [2.063, 0.472, 23.923], [0.315, 1.764, 23.551], [0.319, 0.51, 21.968], [9.041, 3.433, 18.733], [9.071, 9.601, 22.454], [9.069, 0.473, 23.925], [0.314, 3.236, 22.165], [3.816, 7.012, 23.55], [5.539, 1.896, 19.96], [5.542, 7.113, 20.249], [5.566, 8.162, 23.977], [7.304, 6.092, 19.875], [5.562, 0.472, 23.91], [2.023, 8.67, 18.637], [7.324, 0.505, 21.967], [2.067, 4.35, 22.446], [9.088, 4.643, 20.36], [0.214, 2.254, 18.365], [9.165, 7.173, 19.939], [5.551, 3.471, 18.479], [5.565, 9.864, 20.158], [9.062, 4.347, 22.448], [7.302, 5.758, 21.967], [0.307, 5.979, 19.851], [3.766, 0.861, 19.774], [0.7, 8.099, 15.063], [5.559, 4.352, 22.45], [2.069, 2.914, 23.974], [5.477, 1.023, 15.657], [2.066, 8.164, 23.976], [0.323, 7.417, 17.907], [2.085, 9.836, 20.32], [5.584, 4.623, 20.272], [7.321, 8.482, 22.165], [2.066, 1.913, 20.024], [5.562, 5.72, 23.928], [9.04, 1.966, 20.204], [3.804, 0.503, 21.962], [0.187, 4.782, 18.264], [5.567, 9.594, 22.446], [5.559, 2.912, 23.974], [2.0, 4.614, 20.27], [3.817, 8.479, 22.157], [2.626, 6.852, 16.544], [3.811, 1.763, 23.543], [2.071, 3.398, 18.484], [3.813, 3.226, 22.149], [9.706, 10.429, 14.056], [7.316, 7.012, 23.551], [0.319, 8.482, 22.155], [0.321, 5.76, 21.962], [7.309, 3.232, 22.155], [0.286, 0.826, 19.838], [0.319, 7.016, 23.545], [2.068, 9.6, 22.448], [3.82, 5.756, 21.966], [7.068, 10.29, 16.209], [5.793, 6.775, 16.16], [7.189, 7.731, 18.565], [7.312, 1.766, 23.546], [9.071, 8.162, 23.977], [3.781, 4.744, 18.382], [5.577, 2.916, 13.394], [7.875, 10.371, 18.125], [3.903, 7.724, 18.56], [2.21, 0.98, 15.763], [7.97, 1.413, 15.202], [3.222, 10.242, 18.117], [1.645, 5.377, 13.539], [1.964, 7.148, 19.991], [5.513, 9.608, 17.299], [6.358, 2.778, 15.063], [4.102, 7.14, 15.104], [6.768, 8.892, 14.714], [8.81, 6.362, 14.899], [8.463, 8.558, 16.531], [0.957, 9.605, 13.462], [5.544, 8.515, 18.857], [3.874, 0.211, 16.369], [7.777, 3.942, 14.702], [0.318, 9.879, 18.404], [10.497, 2.323, 14.766], [3.93, 5.07, 14.762], [8.638, 5.141, 13.283], [5.671, 3.566, 16.438], [0.645, 6.402, 16.077], [7.424, 7.474, 15.529]]}, "structure_after_r2SCAN": {"cell_angstrom": [10.5, 10.5, 29.0], "elements": "Si Si O O O Si O Si Si O O Si O O Si O O O O O O Si O O Si Si Si Si O O O Si O O O O Si O Si O O O O O Si O O O Si O O Si O Si O O Si O O O Si O Si O O O O O Si O Si O O O O Hf O Hf O Hf O O Hf O Hf Hf O O Hf O O O Hf O Hf O Hf O O O Hf O Hf O Hf Hf O Hf O O O O O O O O O O O O Hf O O O O Hf Hf O O Hf O O O Hf Hf Hf O Hf O O Hf O O O O O O O O O O O Ti Po O O O Po Ti Ti O O O O Po O Po Ti", "tags": "011011000100011110110110101111011001110111111100100100111010000011000100212111112222122221121212211111221112212111212121221212121222212221112211111111111111111111111111", "positions_angstrom": [[5.265, 9.789, 6.079], [7.576, 5.747, 9.15], [10.342, 9.132, 11.913], [4.364, 3.748, 6.483], [8.635, 5.165, 10.284], [0.964, 6.245, 12.076], [2.082, 4.79, 7.134], [4.171, 7.804, 8.092], [0.012, 1.104, 6.806], [3.284, 9.578, 11.802], [4.382, 6.175, 7.811], [0.307, 8.926, 5.814], [2.952, 1.602, 7.288], [3.184, 9.484, 15.154], [9.032, 9.217, 10.978], [1.355, 3.766, 16.371], [6.931, 6.401, 12.794], [5.263, 8.869, 7.456], [2.24, 3.113, 14.059], [8.843, 0.303, 10.665], [6.665, 4.502, 8.604], [3.557, 8.099, 11.211], [1.806, 2.936, 9.017], [0.81, 10.486, 5.917], [8.641, 1.85, 11.03], [8.231, 9.89, 6.051], [1.249, 2.631, 15.25], [6.566, 7.405, 11.541], [3.342, 4.255, 12.092], [1.501, 0.925, 12.19], [0.596, 0.721, 8.304], [8.972, 1.659, 14.143], [9.984, 6.697, 12.456], [3.448, 6.298, 5.443], [4.139, 8.991, 5.153], [7.417, 2.334, 10.092], [2.851, 0.606, 11.392], [8.434, 2.074, 12.643], [2.056, 1.378, 8.622], [2.241, 7.223, 11.657], [9.315, 8.341, 9.629], [9.875, 2.853, 10.684], [6.65, 6.746, 10.049], [3.409, 2.514, 18.082], [10.069, 4.371, 10.172], [4.037, 1.653, 11.674], [1.498, 8.148, 5.023], [10.365, 4.466, 8.61], [2.768, 4.535, 13.577], [6.758, 9.815, 5.392], [2.825, 8.132, 7.234], [6.21, 3.202, 9.473], [8.307, 6.558, 7.903], [2.994, 7.885, 5.626], [3.84, 8.072, 9.63], [2.739, 0.526, 9.771], [4.535, 3.159, 11.978], [8.932, 0.849, 6.442], [7.596, 8.663, 11.573], [9.318, 9.075, 5.125], [3.603, 5.219, 6.704], [0.397, 2.699, 6.695], [4.455, 2.186, 7.09], [5.073, 0.924, 6.253], [5.385, 3.737, 10.735], [0.781, 5.095, 10.943], [5.297, 2.321, 8.489], [10.45, 8.149, 7.232], [1.056, 3.74, 7.804], [4.984, 7.664, 11.878], [9.045, 8.014, 8.062], [8.076, 9.159, 7.484], [1.642, 6.032, 23.791], [6.955, 2.613, 18.183], [8.637, 6.032, 23.788], [8.68, 9.006, 18.435], [7.008, 5.121, 18.239], [3.38, 6.332, 19.746], [8.587, 10.19, 20.17], [6.935, 1.169, 19.679], [8.63, 3.222, 23.847], [1.636, 0.781, 23.797], [-0.112, 2.073, 23.425], [-0.108, 0.82, 21.842], [8.626, 3.719, 18.611], [8.644, 9.911, 22.328], [8.642, 0.783, 23.799], [-0.112, 3.546, 22.039], [3.389, 7.321, 23.424], [5.136, 2.194, 19.863], [5.11, 7.414, 20.124], [5.139, 8.471, 23.851], [6.895, 6.382, 19.752], [5.135, 0.781, 23.784], [1.629, 8.979, 18.568], [6.897, 0.814, 21.841], [1.64, 4.659, 22.32], [8.677, 4.949, 20.226], [-0.207, 2.522, 18.236], [8.785, 7.464, 19.769], [5.14, 3.747, 18.377], [5.126, 10.168, 19.991], [8.635, 4.657, 22.322], [6.875, 6.068, 21.841], [-0.085, 6.263, 19.733], [3.359, 1.156, 19.653], [0.399, 8.27, 14.938], [5.132, 4.661, 22.324], [1.642, 3.224, 23.848], [5.126, 1.206, 15.536], [1.639, 8.474, 23.85], [0.049, 7.685, 17.742], [1.692, 10.162, 20.196], [5.17, 4.933, 20.139], [6.894, 8.792, 22.039], [1.644, 2.205, 19.902], [5.134, 6.029, 23.802], [8.618, 2.262, 20.077], [3.377, 0.812, 21.836], [-0.209, 5.063, 18.129], [5.14, 9.903, 22.32], [5.132, 3.222, 23.848], [1.586, 4.91, 20.141], [3.39, 8.788, 22.031], [2.427, 6.924, 16.309], [3.384, 2.072, 23.417], [1.666, 3.668, 18.386], [3.386, 3.536, 22.023], [9.554, 10.647, 14.107], [6.888, 7.321, 23.426], [-0.108, 8.792, 22.029], [-0.106, 6.069, 21.836], [6.882, 3.542, 22.029], [-0.138, 1.125, 19.72], [-0.108, 7.325, 23.419], [1.641, 9.91, 22.322], [3.394, 6.065, 21.84], [6.676, 10.422, 16.048], [5.598, 6.927, 16.02], [6.773, 8.029, 18.487], [6.885, 2.075, 23.42], [8.644, 8.472, 23.851], [3.366, 5.023, 18.262], [5.365, 3.115, 13.343], [7.408, 10.606, 17.968], [3.465, 7.974, 18.416], [1.8, 1.146, 15.602], [7.671, 1.548, 15.131], [2.865, 10.504, 17.962], [1.486, 5.56, 13.483], [1.55, 7.459, 19.914], [5.085, 9.692, 17.03], [6.085, 2.98, 15.025], [3.906, 7.297, 14.977], [6.476, 9.026, 14.509], [8.673, 6.48, 14.874], [8.094, 8.721, 16.413], [0.836, 9.864, 13.554], [5.115, 8.776, 18.746], [3.528, 0.342, 16.182], [7.543, 4.103, 14.694], [-0.093, 10.15, 18.306], [10.19, 2.62, 14.642], [3.867, 5.292, 14.467], [8.504, 5.218, 13.302], [5.294, 3.783, 16.33], [0.403, 6.62, 16.004], [7.182, 7.625, 15.318]]}, "run_times": ["melt and quench of 2 cells with the learned potential PET-MAD, 64 runs (168 atoms): 2,137 to 4,847 s each on 4 vCPUs (AMD EPYC, Intel Xeon).", "r²SCAN relaxation, 127 runs (168 atoms): 443 to 2,405 s each on 16 vCPUs (AMD EPYC, Intel Xeon).", "HSE06 single point, 4 runs (168 atoms): 873 to 1,854 s each on 16 vCPUs (AMD EPYC, Intel Xeon)."]}